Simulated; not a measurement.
{"formula": "C29H29NO8S2", "space_group": "P1", "property": "refractive index and optical absorption", "method": {"name": "r²SCAN+rVV10 by independent particles, moved to HSE06's gap, without excitons, local fields, phonons or spin–orbit coupling", "program": "dft", "known_error": "In our tests on three crystals of molecules or rare-gas atoms the refractive index was 6 to 9% too high, partly because their relaxed cells are denser than the measured ones."}, "notes": ["Local fields, which are strong in a molecule or a molecular ion, would lower the index most along its bonds, and can halve the birefringence, though they hardly changed a carbonate's.", "The onsets rest on HSE06's gap, which is too narrow in such crystals, and leave out excitons, which lower a real edge and so take back much of that error, or reverse it. In our two tests, that gap lay 0.3 and 0.4 eV above the measured edge of absorption.", "Coordinates of k are in the reciprocal axes of the conventional cell.", "The remaining notes are on the crystal's structure and ground state.", "In a crystal of molecules, the gap in r²SCAN+rVV10 was typically 35 to 45% narrower than by G₀W₀ in our tests."], "caution": "The crystal's structure or ground state is in some doubt; see the notes after the results.", "values": {"refractive_index_at_long_wavelengths": 1.7, "electronic_permittivity": 2.88, "refractive_index_at_589_nm": 1.73, "refractive_index_at_589_nm_by_polarisation": {"nearly perpendicular to the bc plane": 1.64, "at 40° from b": 1.74, "at 33° from c": 1.81}, "birefringence_at_long_wavelengths": 0.145, "birefringence_at_589_nm": 0.165, "abbe_number": 29, "onset_of_direct_absorption_at_1_per_μm_eV": 4.9, "onset_above_band_gap_eV": 0.01, "onset_of_direct_absorption_at_10_per_μm_eV": 4.96, "direct_absorption_at_589_nm_per_μm": 0, "efficiency_of_an_ideal_solar_cell_0.5_μm_thick_by_direct_absorption_percent": 0.0}, "structure": {"cell": {"a": 7.772, "b": 8.438, "c": 11.067, "alpha": 83.74, "beta": 78.53, "gamma": 71.53}, "sites": [["C", "1a", 0, 0, 0], ["C", "1a", 0.0012, 0.0932, 0.444], ["C", "1a", 0.0232, 0.5591, 0.5764], ["C", "1a", 0.0301, 0.6069, 0.691], ["C", "1a", 0.0832, 0.9672, 0.2352], ["C", "1a", 0.1067, 0.0911, 0.0268], ["C", "1a", 0.1276, 0.9501, 0.3631], ["C", "1a", 0.1396, 0.4046, 0.5353], ["C", "1a", 0.149, 0.073, 0.1445], ["C", "1a", 0.152, 0.5036, 0.7651], ["C", "1a", 0.1626, 0.5575, 0.8872], ["C", "1a", 0.2592, 0.2979, 0.6084], ["C", "1a", 0.2649, 0.3484, 0.7223], ["C", "1a", 0.3933, 0.8069, 0.6258], ["C", "1a", 0.4127, 0.8807, 0.7382], ["C", "1a", 0.5371, 0.7191, 0.1491], ["C", "1a", 0.5407, 0.4257, 0.1283], ["C", "1a", 0.534, 0.5566, 0.5202], ["C", "1a", 0.5851, 0.5687, 0.0746], ["C", "1a", 0.5873, 0.2828, 0.0629], ["C", "1a", 0.675, 0.5671, 0.9518], ["C", "1a", 0.6787, 0.2842, 0.9409], ["C", "1a", 0.6797, 0.2624, 0.4389], ["C", "1a", 0.6894, 0.4002, 0.5135], ["C", "1a", 0.7228, 0.4255, 0.8845], ["C", "1a", 0.7996, 0.092, 0.4667], ["C", "1a", 0.8044, 0.3645, 0.3867], ["C", "1a", 0.9353, 0.8919, 0.0867], ["C", "1a", 0.9761, 0.8776, 0.2048], ["H", "1a", 0.0442, 0.0793, 0.5343], ["H", "1a", 0.072, 0.5117, 0.962], ["H", "1a", 0.1191, 0.6933, 0.8895], ["H", "1a", 0.1135, 0.833, 0.4099], ["H", "1a", 0.1558, 0.1735, 0.956], ["H", "1a", 0.235, 0.141, 0.1663], ["H", "1a", 0.2695, 0.9482, 0.3589], ["H", "1a", 0.3022, 0.5082, 0.9076], ["H", "1a", 0.2573, 0.7916, 0.6324], ["H", "1a", 0.304, 0.999, 0.7548], ["H", "1a", 0.3524, 0.1801, 0.5741], ["H", "1a", 0.3629, 0.2676, 0.7772], ["H", "1a", 0.3992, 0.7978, 0.8201], ["H", "1a", 0.4169, 0.7242, 0.2203], ["H", "1a", 0.4222, 0.8808, 0.5412], ["H", "1a", 0.5125, 0.8342, 0.0912], ["H", "1a", 0.4671, 0.4278, 0.2223], ["H", "1a", 0.5457, 0.9035, 0.7258], ["H", "1a", 0.5537, 0.1721, 0.1053], ["H", "1a", 0.5528, 0.2775, 0.4066], ["H", "1a", 0.6498, 0.7126, 0.1972], ["H", "1a", 0.7059, 0.6789, 0.9085], ["H", "1a", 0.7586, 0.3637, 0.5922], ["H", "1a", 0.7776, 0.4554, 0.3107], ["H", "1a", 0.7923, 0.4249, 0.7894], ["H", "1a", 0.8541, 0.8213, 0.0622], ["H", "1a", 0.9276, 0.7927, 0.2736], ["H", "1a", 0.9326, 0.6438, 0.5187], ["H", "1a", 0.942, 0.7288, 0.7219], ["O", "1a", 0.0999, 0.5009, 0.3088], ["O", "1a", 0.3235, 0.2226, 0.3514], ["O", "1a", 0.4317, 0.604, 0.4451], ["O", "1a", 0.5287, 0.6425, 0.6162], ["O", "1a", 0.6471, 0.992, 0.9175], ["O", "1a", 0.7528, 0.9674, 0.4937], ["O", "1a", 0.7697, 0.1372, 0.7294], ["O", "1a", 0.9633, 0.0187, 0.8788], ["N", "1a", 0.9914, 0.2594, 0.384], ["S", "1a", 0.1499, 0.3497, 0.3844], ["S", "1a", 0.7515, 0.1015, 0.8601]], "relaxed_in": "r²SCAN+rVV10", "starting_structure": "a measured one from the Crystallography Open Database"}, "ground_state": {"method": "r²SCAN+rVV10", "program": "dft", "energy_above_hull_meV_per_atom": 226, "magnetic_order": "none"}, "notes_on_the_results": {"notes": ["Every transition is moved up by 0.88 eV, which makes the least direct gap 4.90 eV, as in HSE06. That is also its band gap, to within 0.02 eV.", "The transition across r²SCAN+rVV10's least direct gap, at the zone-boundary point k = (0, 0, 0.5), is weak: its Kane energy 2|p|²/m is 0.26 eV, as a mean over polarisations. The first transition at that point whose mean Kane energy is 1 eV or more lies 0.71 eV higher. But absorption is strong just above that gap, so the transition across the least direct gap doesn't describe the edge.", "The polarisations' onsets lie close together: their spread, from where one reaches 1 per μm to where all do, is 0.06 eV.", "Up to 12 eV, the mean ε₂, smoothed by 0.1 eV, has 5 peaks, of which the lowest in energy and the most prominent are 1.1 at 5.1 eV, 4.0 at 5.8 eV, 4.3 at 6.3 eV and 0.82 at 7.8 eV.", "The remaining notes are on the crystal's structure and ground state.", "The crystal's relaxation moved far from the starting structure.", "Its volume ends 7% smaller than in the measured structure from which it began. The calculation leaves out thermal and zero-point expansion."]}, "run_times": {"this_property": ["HSE06 single point with band energies (69 atoms, 12 k-points, bands at 6 k-points): 90 s on 32 vCPUs (Intel Xeon).", "r²SCAN+rVV10 single point with independent-particle optics (69 atoms, 32 k-points, 8-point k-mesh for the optics, 270 bands, k·p interpolation between the k-points): 2.4 min on 16 vCPUs (Intel Xeon).", "r²SCAN+rVV10 single point with independent-particle optics (69 atoms, 32 k-points, 1 k-point for the optics, 104 empty bands): 50 s on 16 vCPUs (AMD EPYC).", "Together these used 99 vCPU-minutes."]}}